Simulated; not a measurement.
{"formula": "CaAg2F12", "space_group": "P-4m2", "property": "dielectric response", "method": {"name": "r²SCAN perturbation theory for the field, and r²SCAN+rVV10 finite displacements for the vibrations, at 0 K", "program": "dft"}, "notes": ["In our tests on crystals that have gaps under 1.5 eV and no Pb or Bi, the electronic permittivity was up to 40% off.", "The indices and the reflectance, at normal incidence, hold well below the gap and above the vibrations, and the polarisability is by Clausius and Mossotti's relation. A single permittivity is a mean over directions, and the single index and the reflectance follow from the mean electronic permittivity. The principal indices are listed lowest first, and the birefringence is their spread.", "Tensors have x along a and y in the plane of a and b, and a Born tensor is that of the atom at its site's listed position, with a row for each direction of the field. An element's sites are numbered in the structure's order.", "The listed frequencies are harmonic, at Γ and transverse, with each degenerate set given once, and a negative one is imaginary. Stability away from Γ wasn't calculated.", "The remaining notes are on the crystal's structure and ground state.", "In our tests on oxides and fluorides of Cu or Ag that is beyond divalent, the gap in r²SCAN+rVV10 was typically 45 to 65% narrower than HSE06's, which may itself be too wide."], "caution": "Some of these results are doubtful; see the notes after them.", "structure": {"cell": {"a": 5.955, "c": 6.345}, "sites": [["Ag", "2g", 0, 0.5, 0.242], ["Ca", "1a", 0, 0, 0], ["F", "2g", 0, 0.5, 0.5366], ["F", "2g", 0, 0.5, 0.9432], ["F", "8l", 0.2092, 0.2594, 0.2301]], "relaxed_in": "r²SCAN+rVV10", "starting_structure": "a guess, made by putting other elements into another crystal's structure, and relaxing or resizing it with learned potentials"}, "values": {"static_permittivity": null, "electronic_permittivity": 3.27, "ionic_permittivity": null, "refractive_index": 1.81, "principal_refractive_indices": [1.805, 1.805, 1.817], "birefringence": 0.012, "reflectance_below_the_gap": 0.083, "electronic_polarisability_Å3_per_formula_unit": 23.1, "static_permittivity_tensor": null, "electronic_permittivity_tensor": [[3.26, 0, 0], [0, 3.26, 0], [0, 0, 3.3]], "born_charges_e": [{"site": "Ag", "mean": 2.4, "tensor": [[1.84, 0, 0], [0, 2.72, 0], [0, 0, 2.65]]}, {"site": "Ca", "mean": 2.41, "tensor": [[2.58, 0, 0], [0, 2.58, 0], [0, 0, 2.07]]}, {"site": "F1", "mean": -0.61, "tensor": [[-0.23, 0, 0], [0, -0.24, 0], [0, 0, -1.35]]}, {"site": "F2", "mean": -0.9, "tensor": [[-0.45, 0, 0], [0, -0.72, 0], [0, 0, -1.54]]}, {"site": "F3", "mean": -0.52, "tensor": [[-0.4, 0.39, 0.04], [0.23, -0.98, -0.22], [-0.08, -0.07, -0.2]]}], "infrared_active_frequencies_cm-1": [-37, 80, 103, 152, 173, 192, 217, 240, 249, 253, 272, 285, 327, 537, 557, 629, 642, 652], "permittivity_that_each_adds": null, "other_optical_frequencies_cm-1": [81, 81, 92, 219, 241, 264, 305, 530, 530, 536, 553, 646], "highest_polar_longitudinal_frequency_cm-1": 680}, "ground_state": {"method": "r²SCAN+rVV10", "program": "dft", "energy_above_hull_meV_per_atom": 55, "magnetic_order": "none"}, "notes_on_the_results": {"notes": ["The least direct gap is only 1.39 eV in r²SCAN+rVV10, whose gaps are usually too narrow, so the electronic permittivity and the figures that grow with it may be too large. In our tests r²SCAN's ε∞ was 7% above measurement in GaAs, but 29% in Cu₂O, whose band edge has d states.", "The static permittivity is too unsure to count as a result. A vibration at Γ is imaginary, at 37i cm⁻¹, so in r²SCAN+rVV10 the crystal would distort, unless zero-point motion or heat holds it. The ions' response holds only at a minimum. Moving the atoms along the vibration at 37i cm⁻¹ would lower the space group to Pm or C2, or further, depending on how its components are combined. From the electrons and the real vibrations alone, the static permittivity would be 5.43 in the plane of a and b and 4.34 along c, with a mean of 5.07. That leaves out a polar vibration that came out imaginary or at zero, so a real crystal's value may be far higher for a field along that vibration's dipole.", "The lowest optical vibration's kinetic energy is 81% F and 14% Ca, and the highest one's 71% F and 29% Ag.", "By site, the lowest vibration's kinetic energy is 32% F3, 25% F1, 23% F2 and 14% Ca."], "on_the_method": {"known_error": "In our tests against measurements, in r²SCAN, electronic permittivities under 5, in transition metals' compounds, were typically 10% off (4 crystals)."}}, "run_times": {"this_property": ["r²SCAN+rVV10 finite-difference Γ-point phonons with their ground state, 2 runs (15 atoms): 2.1 min (96 k-points) and 5.3 min (392 k-points) on 16 vCPUs (Intel Xeon).", "r²SCAN DFPT permittivity and Born charges with their ground state (15 atoms, 96 k-points, further k-points of its own for the field's response): 36 s on 16 vCPUs (AMD EPYC).", "Together these used 2.2 vCPU-hours."]}}